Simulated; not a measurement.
{"material": "SnSSe (S–Sn–Se from the bottom) on PtSe₂, parallel", "series": ["One layer on PtSe₂, parallel, on a common lattice: the upper layer changes", "SnSSe (S–Sn–Se from the bottom) on one layer, parallel, on a common lattice: the lower layer changes"], "method": "Plane-wave PAW DFT in VASP, with static nuclei and a dipole correction, for a free-standing stack. It's relaxed in r²SCAN+rVV10 at 400 eV and 12×12 k-points, and again in each of rev-vdW-DF2, optB86b-vdW and LDA, on that method's own lattice. The layers are strained to one lattice, at which their tensions cancel, so there is no moiré. HSE06-D3(BJ) gives single points on the r²SCAN+rVV10 structures, at 350 eV and 9×9 k-points. Levels are generalised Kohn–Sham ones, on the mesh and the lines of symmetry, or for HSE06 on its mesh and at the main method's edges and valleys. Spin–orbit coupling is left out unless it's named, and starts with spin were tried in r²SCAN+rVV10. Each layer's type of structure is assumed, and it may never have been made in that form. The whole upper layer is shifted along the cell's long diagonal, and at each shift only its mean place in the plane is held. Each stacking keeps its symmetry, which in the hollows is threefold. Barriers and stresses are read from a Fourier series through those energies and slopes. Real bilayers switch by moving their walls, so the barrier gives no coercive field. The FFT grids are set by hand, so that compared runs share them, and VASP warns wherever one is under its accurate size.", "definitions": "In the eclipsed stacking the facing anions lie over each other, and the hollow ones are a third and two thirds of the cell's long diagonal from it. A stacking's letters are its planes' sites from the bottom, with capitals for the anions and a space between layers. Two layers are parallel if the sites run the same way from the first plane of each to its second. The binding energy is against the layers alone on the same lattice, per area of one interface, and a spacing is between the facing planes of atoms. The potential's step is the electrostatic potential in the vacuum above less that below, and so is positive where the dipole points up. An electron's vacuum level is that much higher below than above. The polarisation is the dipole per area, which is ε₀ times the step. The moved electrons are those that cross the middle of a gap as the layers are put together.", "known_errors": ["Against measurements, r²SCAN+rVV10's mean absolute error, as a share of their mean, is 16% for the steps of BN's and four dichalcogenides' parallel stacks of 2 to 6 layers (chiefly Wang et al., arXiv:2108.07659, and Cao et al., arXiv:2407.20303; 14 values, mostly too low; 18% in changes between like cases, with 13 of 16 the right way; mark met); 2.8% for a BN bilayer's steps up to 1.7 GPa (arXiv:2609.30491; 5 values, mostly too high; 13% in changes between like cases, with 10 of 10 the right way; mark met); 6% for the splittings at K between the layers of WSe₂ (2 values; 36% in changes between like cases, with 1 of 1 the right way; mark met); 7% for bilayers' shear modes (10 values, mostly too low; 29% in changes between like cases, with 4 of 4 the right way; mark met); 6% for their breathing modes (7 values, mostly too low; 48% in changes between like cases, with 5 of 5 the right way; mark met); 51% for a shear wall's width in WS₂ (Weston et al., arXiv:1911.12664, who don't define it; 1 value, too high; mark missed); 0.3% for hexagonal layers' lattice constants, against their bulk crystals' (11 values, mostly too high; 2.2% in changes between like cases, with 53 of 53 the right way; mark met); 1.6% for the distances between layers' middles, against their bulk crystals' (13 values, mostly too high; 3.4% in changes between like cases, with 67 of 67 the right way; mark met). The marks are our own, and were set beforehand.", "Barriers and binding energies weren't checked against measurements. In an early sample of these bilayers, the bridge's energy differs from the RPA's by 6% (40 cases, and 30% at worst) in r²SCAN+rVV10, and by 77% (40 cases, mostly above, and 124% at worst) in HSE06-D3(BJ). Neither the RPA nor HSE06-D3(BJ) has its own spacings, on which that energy depends steeply.", "The LDA has no long-range dispersion. Its binding energies in an early sample of bilayers differ from r²SCAN+rVV10's by 34% (144 cases, mostly below, and 50% at worst).", "In an early sample, Quantum ESPRESSO differs from VASP by 7% (47 cases, mostly below, and at worst −9.9 against +1.9 mV) in the step, and 11% (56 cases, mostly below, and 18% at worst) in the bridge's energy. Each such percentage is the sum of the differences' sizes over the sum of the values'. A later case can differ by more than the sample's worst.", "A Janus layer's own step differs between the codes through Quantum ESPRESSO's potentials, which were made for PBE. In one MoSSe layer its step is 11% under VASP's with PseudoDojo's and 5% over with SG15's, while harder potentials move VASP's by under 2%.", "Band edges and gaps weren't checked against measurements. These methods' gaps, HSE06's included, are usually under a free layer's quasiparticle gap."], "doubts": ["Some of these results are doubtful; see the notes after them."], "layers_from_the_bottom": [{"layer": "PtSe₂", "structure": "octahedral (T)", "r²SCAN+rVV10": {"own_lattice_constant_A": 3.687, "strain_percent": 0.63, "size_of_its_own_step_V": 0.0}}, {"layer": "SnSSe (S–Sn–Se from the bottom)", "structure": "octahedral (T)", "r²SCAN+rVV10": {"own_lattice_constant_A": 3.736, "strain_percent": -0.69, "size_of_its_own_step_V": 0.303}}], "symmetry": "The two hollow stackings aren't related by symmetry, so they can differ in energy, and their dipoles needn't be opposite.", "lattice_constant_A": {"r²SCAN+rVV10": 3.711, "rev-vdW-DF2": 3.734, "optB86b-vdW": 3.729, "LDA": 3.687}, "binding_energy_in_the_lower_hollow_meV_per_A2": {"r²SCAN+rVV10": 17.65, "LDA": 15.9}, "stackings": {"first hollow": {"sites": "AbC AbC", "spacing_A": {"r²SCAN+rVV10": 2.955, "rev-vdW-DF2": 2.686, "optB86b-vdW": 2.706, "LDA": 2.431}, "potential's_step_mV": {"r²SCAN+rVV10": 345.4, "rev-vdW-DF2": 271.0, "optB86b-vdW": 276.6, "LDA": 259.5, "HSE06-D3(BJ)": 372.5}, "upward_force_left_on_the_upper_layer_eV_per_A_per_cell": {"HSE06-D3(BJ)": -0.126}, "electrons_moved_up_1e12_per_cm2": {"r²SCAN+rVV10": [-0.19]}, "shear_mode_of_rigid_layers_per_cm": {"r²SCAN+rVV10": 17.9, "rev-vdW-DF2": 22.7, "optB86b-vdW": 22.2, "LDA": 29.1}, "breathing_mode_of_rigid_layers_per_cm": {"r²SCAN+rVV10": 24.6, "rev-vdW-DF2": 26.0, "optB86b-vdW": 25.7, "LDA": 30.4}, "gap_eV": {"r²SCAN+rVV10": 0.559, "LDA": 0.119, "HSE06": 0.929}, "valence_and_conduction_edges_against_the_vacuum_above_eV": {"r²SCAN+rVV10": [-5.578, -5.019], "LDA": [-5.277, -5.158], "HSE06": [-5.753, -4.824]}, "their_places": {"r²SCAN+rVV10": ["0.31 of the way from Γ to K, with 87% and 13% on the layers from the bottom", "M, with 6% and 94% on the layers from the bottom"], "rev-vdW-DF2 with spin–orbit coupling": ["0.31 of the way from Γ to K, with 83% and 17% on the layers from the bottom", "M, with 12% and 88% on the layers from the bottom"], "HSE06": ["0.33 of the way from Γ to K, with 89% and 11% on the layers from the bottom", "M, with 5% and 95% on the layers from the bottom"]}}, "second hollow": {"sites": "AbC BcA", "energy_over_the_first_hollow_meV_per_cell": {"r²SCAN+rVV10": -1.27, "optB86b-vdW": 12.33, "LDA": 25.02, "HSE06-D3(BJ)": 11.76}, "spacing_A": {"r²SCAN+rVV10": 3.026, "rev-vdW-DF2": 2.879, "optB86b-vdW": 2.887, "LDA": 2.727}, "potential's_step_mV": {"r²SCAN+rVV10": 279.1, "rev-vdW-DF2": 226.6, "optB86b-vdW": 232.5, "LDA": 200.5, "HSE06-D3(BJ)": 304.1}, "upward_force_left_on_the_upper_layer_eV_per_A_per_cell": {"HSE06-D3(BJ)": -0.119}, "electrons_moved_up_1e12_per_cm2": {"r²SCAN+rVV10": [1.7]}, "shear_mode_of_rigid_layers_per_cm": {"r²SCAN+rVV10": 16.5, "rev-vdW-DF2": 17.2, "optB86b-vdW": 17.2, "LDA": 19.1}, "breathing_mode_of_rigid_layers_per_cm": {"r²SCAN+rVV10": 28.2, "rev-vdW-DF2": 29.8, "optB86b-vdW": 29.6, "LDA": 33.6}, "gap_eV": {"r²SCAN+rVV10": 0.623, "LDA": 0.23, "HSE06": 1.002}, "valence_and_conduction_edges_against_the_vacuum_above_eV": {"r²SCAN+rVV10": [-5.672, -5.049], "LDA": [-5.515, -5.285], "HSE06": [-5.847, -4.845]}, "their_places": {"r²SCAN+rVV10": ["0.34 of the way from Γ to K, with 89% and 11% on the layers from the bottom", "M, with 2% and 98% on the layers from the bottom"], "rev-vdW-DF2 with spin–orbit coupling": ["0.31 of the way from Γ to K, with 86% and 14% on the layers from the bottom", "M, with 4% and 96% on the layers from the bottom"], "HSE06": ["0.33 of the way from Γ to K, with 89% and 11% on the layers from the bottom", "M, with 2% and 98% on the layers from the bottom"]}}, "bridge": {"sites": "midway between the hollows", "energy_over_the_first_hollow_meV_per_cell": {"r²SCAN+rVV10": 20.53, "LDA": 49.61, "HSE06-D3(BJ)": 41.81}, "spacing_A": {"r²SCAN+rVV10": 3.143, "LDA": 2.796}, "potential's_step_mV": {"r²SCAN+rVV10": 322.0, "LDA": 242.3, "HSE06-D3(BJ)": 345.2}, "upward_force_left_on_the_upper_layer_eV_per_A_per_cell": {"HSE06-D3(BJ)": -0.113}}, "eclipsed": {"sites": "AbC CaB", "energy_over_the_first_hollow_meV_per_cell": {"r²SCAN+rVV10": 90.9, "optB86b-vdW": 116.16, "LDA": 132.95, "HSE06-D3(BJ)": 164.52}, "spacing_A": {"r²SCAN+rVV10": 3.806, "rev-vdW-DF2": 3.688, "optB86b-vdW": 3.686, "LDA": 3.649}, "potential's_step_mV": {"r²SCAN+rVV10": 354.7, "rev-vdW-DF2": 366.5, "optB86b-vdW": 371.4, "LDA": 343.4, "HSE06-D3(BJ)": 366.0}, "upward_force_left_on_the_upper_layer_eV_per_A_per_cell": {"HSE06-D3(BJ)": -0.087}}}, "sliding_between_the_hollows": {"change_in_the_step_from_the_first_to_the_second_mV": {"r²SCAN+rVV10": -66.2, "rev-vdW-DF2": -44.4, "optB86b-vdW": -44.1, "LDA": -59.0, "HSE06-D3(BJ)": -68.4}, "half_the_change_in_polarisation_pC_per_m": {"r²SCAN+rVV10": 0.293, "rev-vdW-DF2": 0.197, "optB86b-vdW": 0.195, "LDA": 0.261, "HSE06-D3(BJ)": 0.303}, "methods_agree_on_that_change's_sign": "yes", "methods_agree_on_the_lower_hollow": "no", "barrier_from_the_lower_hollow_meV_per_cell": {"r²SCAN+rVV10": 21.86, "LDA": 49.69}, "barrier_from_the_lower_hollow_meV_per_A2": {"r²SCAN+rVV10": 1.833, "LDA": 4.221}, "barrier_from_the_higher_hollow_meV_per_cell": {"r²SCAN+rVV10": 20.59, "LDA": 24.67}, "largest_shear_stress_out_of_the_lower_hollow_MPa": {"r²SCAN+rVV10": 414.0, "optB86b-vdW": 645.0, "LDA": 1032.0}}, "r²SCAN+rVV10_along_the_long_diagonal": {"shift_from_the_eclipsed_stacking_A": [0.0, 1.071, 2.142, 2.678, 3.213, 3.749, 4.285, 5.356], "energy_meV_per_cell": [90.9, 60.97, 0.0, 12.61, 20.53, 10.69, -1.27, 59.79], "spacing_A": [3.806, 3.488, 2.955, 3.059, 3.143, 3.096, 3.026, 3.485], "potential's_step_mV": [354.7, 347.6, 345.4, 338.8, 322.0, 296.2, 279.1, 337.2]}, "r²SCAN+rVV10_structure_in_the_second_hollow": {"cell_A": [[3.2134, -1.8553, 0.0], [3.2134, 1.8553, 0.0], [0.0, 0.0, 23.0]], "fractional_positions": {"Se": "0.0000 0.0000 0.3105; 0.6667 0.6667 0.4247; 0.0000 0.0000 0.6896", "Pt": "0.3333 0.3333 0.3676", "S": "0.3333 0.3333 0.5562", "Sn": "0.6667 0.6667 0.6197"}}, "notes_on_the_results": {"doubts": ["In rev-vdW-DF2 with spin–orbit coupling and LDA the gap in the first hollow is under 0.15 eV, or closed (bands that overlap can show as a negative gap, or as a small positive one). So small a gap is rough, since the k-mesh and the smearing can move it by a few hundredths of an eV or more."]}, "run_times": ["r²SCAN+rVV10 relaxation in VASP, 15 runs (3 to 6 atoms): 47 to 319 s each on 8 vCPUs (AMD EPYC, Intel Xeon).", "r²SCAN+rVV10 relaxation in VASP, 6 runs (6 atoms): 282 to 521 s each on 16 vCPUs (AMD EPYC, Intel Xeon).", "r²SCAN+rVV10 single point and bands in VASP, 2 runs (6 atoms): 160 to 180 s each on 16 vCPUs (AMD EPYC).", "r²SCAN+rVV10 single points in VASP, 2 runs (6 atoms): 488 to 511 s each on 8 vCPUs (AMD EPYC).", "rev-vdW-DF2 relaxation in VASP, 18 runs (3 to 6 atoms): 32 to 413 s each on 8 vCPUs (AMD EPYC, Intel Xeon).", "rev-vdW-DF2 single point and bands in VASP, 2 runs (6 atoms): 169 to 174 s each on 8 vCPUs (AMD EPYC).", "rev-vdW-DF2 single point and bands with spin–orbit coupling in VASP, 2 runs (6 atoms): 436 to 538 s each on 16 vCPUs (AMD EPYC).", "rev-vdW-DF2 single points in VASP, 2 runs (6 atoms): 209 to 212 s each on 8 vCPUs (Intel Xeon).", "optB86b-vdW relaxation in VASP, 18 runs (3 to 6 atoms): 29 to 445 s each on 8 vCPUs (AMD EPYC, Intel Xeon).", "optB86b-vdW single point and bands in VASP, 2 runs (6 atoms): 127 to 143 s each on 8 vCPUs (AMD EPYC).", "optB86b-vdW single points in VASP, 2 runs (6 atoms): 220 to 282 s each on 8 vCPUs (AMD EPYC).", "LDA relaxation in VASP, 18 runs (3 to 6 atoms): 18 to 649 s each on 8 vCPUs (AMD EPYC, Intel Xeon).", "LDA single point and bands in VASP, 2 runs (6 atoms): 99 to 123 s each on 8 vCPUs (AMD EPYC, Intel Xeon).", "LDA single points in VASP, 2 runs (6 atoms): 201 to 235 s each on 8 vCPUs (AMD EPYC).", "HSE06-D3(BJ) single point in VASP, 4 runs (6 atoms): 800 to 1,744 s each on 32 vCPUs (AMD EPYC, Intel Xeon).", "r²SCAN+rVV10 single points with spin in VASP, 2 runs (6 atoms): 300 to 324 s each on 8 vCPUs (AMD EPYC, Intel Xeon).", "r²SCAN+rVV10 single points of the layers, together and alone, in VASP, 2 runs (6 atoms): 163 to 165 s each on 8 vCPUs (AMD EPYC)."]}